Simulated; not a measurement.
{"formula": "C14H16N2O6Zn", "space_group": "P2_1/c", "property": "band gap under pressure", "method": {"name": "r²SCAN+rVV10, from cells of slightly less and more volume with the shape and atoms relaxed, at 0 K", "program": "dft", "known_error": "In our tests of r²SCAN on nine mostly stiff crystals without moments, the gap's dE/d ln V was on average 1.0 eV from the measured one and its dE/dP 7 meV per GPa, though a soft crystal's error per GPa can be many times that."}, "notes": ["Its molecules, chains or layers are only weakly bound to one another, so the modulus, and any slope per GPa, is rough.", "The remaining notes are on the crystal's structure and ground state.", "The gap in r²SCAN+rVV10 is typically 20 to 30% too narrow, by our tests."], "caution": "Some of these results are doubtful; see the notes after them.", "structure": {"cell": {"a": 9.093, "b": 8.438, "c": 11.065, "beta": 125}, "sites": [["N", "4e", 0.2578, 0.0678, 0.0546], ["H", "4e", 0.0181, 0.1543, 0.1997], ["H", "4e", 0.0918, -0.0132, 0.2865], ["H", "4e", 0.1475, 0.1762, 0.854], ["H", "4e", 0.1727, 0.0424, 0.6396], ["H", "4e", 0.2796, 0.7056, 0.3432], ["H", "4e", 0.2992, 0.0432, 0.5646], ["H", "4e", 0.389, 0.535, 0.76], ["H", "4e", 0.4395, 0.227, 0.4117], ["Zn", "2a", 0, 0, 0], ["C", "4e", 0.1449, 0.6684, 0.024], ["C", "4e", 0.2599, 0.5299, 0.1229], ["C", "4e", 0.2717, 0.1518, 0.9594], ["C", "4e", 0.4093, 0.6669, 0.3714], ["C", "4e", 0.4077, 0.0331, 0.1866], ["C", "4e", 0.4219, 0.5789, 0.2708], ["C", "4e", 0.4356, 0.2047, -0.0073], ["O", "4e", 0.0932, 0.0612, 0.2186], ["O", "4e", 0.0987, 0.6689, 0.8923], ["O", "4e", 0.1008, 0.7287, 0.5797]], "relaxed_in": "r²SCAN+rVV10", "starting_structure": "a measured one from the Crystallography Open Database"}, "values": {"gap_slope_with_pressure_meV_per_GPa": -27.3, "gap_slope_with_log_volume_eV": 0.51, "least_direct_gap_slope_with_log_volume_eV": 0.41, "hydrostatic_bulk_modulus_GPa": 18.6}, "ground_state": {"method": "r²SCAN+rVV10", "program": "dft", "energy_above_hull_meV_per_atom": 144, "band_gap_eV": 3.59, "magnetic_order": "none"}, "notes_on_the_results": {"notes": ["With 2% less and more volume (steps of 0.02 in ln V), and the shape and atoms relaxed, the pressure changes by +0.40 and −0.35 GPa, which is a bulk modulus of 18.6 GPa. Each 1% of volume changes a by 0.32%, b by 0.59% and c by 0.44%, and the angles too.", "The r²SCAN+rVV10 gap changes by −9 meV when squeezed and by +11 meV when stretched, so dE/d ln V is 0.51 eV and dE/dP is −27.3 meV per GPa.", "The least direct gap changes by −7 meV when squeezed and by +10 meV when stretched, so its dE/d ln V is 0.41 eV and its dE/dP is −21.9 meV per GPa.", "A slope of under 1 eV in the volume is within the method's error, so even its sign is unsure.", "The remaining notes are on the crystal's structure and ground state.", "Its volume ends 5% smaller than in the measured structure from which it began. The calculation leaves out thermal and zero-point expansion."]}, "run_times": {"this_property": ["r²SCAN+rVV10 relaxation in a fixed cell, 9 runs (78 atoms, 60 k-points): from 45 s to 2.7 min (both of those: 6 steps) on 16 vCPUs, summing to 13 min.", "r²SCAN+rVV10 single point with band energies, 3 runs (78 atoms): from 18 s (18 k-points, bands at 43 k-points) to 39 s (16 k-points, bands at 43 k-points) on 16 vCPUs, summing to 81 s.", "Together these used 4.0 vCPU-hours."]}}